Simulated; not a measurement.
{"formula": "YAu2", "space_group": "I4/mmm", "property": "relaxed structure and ground state", "method": {"name": "PBEsol", "program": "VASP 6.6.1", "in_general": "The crystal is relaxed with density functional theory in VASP, a plane-wave PAW code, using PBEsol, a GGA functional, with spin. DFT starts from a learned potential's guess (PET-MAD or PET-OMat) where that lies near the starting structure, and from the starting structure too where the guess goes far. A few collinear magnetic orders are tried wherever a moment survives, and the relaxation keeps the starting symmetry unless such an order lowers it. All this is at 0 K, for perfectly ordered crystals, without zero-point energy, spin–orbit coupling, a Hubbard U or long-range dispersion forces. VASP gives the energies, forces and stresses, and our own optimiser moves the atoms and the cell, with the stress corrected for the finite cutoff."}, "structure": {"cell": {"a": 3.683, "c": 8.938}, "sites": [["Y", "2a", 0, 0, 0], ["Au", "4e", 0, 0, 0.3338]], "relaxed_in": "PBEsol", "starting_structure": "a calculated one from the Materials Project", "before_relaxation": {"space_group": "I4/mmm", "cell": {"a": 3.723, "c": 9.031}, "sites": [["Y", "2a", 0, 0, 0], ["Au", "4e", 0, 0, 0.3349]]}}, "values": {"volume_Å3_per_atom": 20.2, "density_g_per_cm3": 13.23, "formation_energy_eV_per_atom": -0.877, "band_gap_eV": 0.0, "magnetic_order": "none"}, "notes_on_the_results": {"notes": ["Relaxed YAu₂: space group I4/mmm, 3 atoms in the primitive cell, 20.20 Å³ per atom, 13.23 g/cm³", "Neighbours: Y has 10 Au (2 at 2.98 and 8 at 3.00 Å) and 4 Y at 3.68 Å. Au has 5 Au (1 at 2.97 and 4 at 3.00 Å) and 5 Y (1 at 2.98 and 4 at 3.00 Å).", "Formation energy: −0.877 eV per atom, from hcp Y (space group P6_3/mmc) and fcc Au (space group Fm-3m).", "Magnetism: no moments. No lower state came from starting with parallel spins.", "Band gap (PBEsol): none, so it is a metal. The density of states at the Fermi level, averaged over about 0.1 eV, is 0.37 per eV per atom."]}, "run_times": {"this_calculation": ["VASP, PBEsol single point, 3 runs (3 atoms, light settings): from 14 s (400 k-points) to 21 s (400 k-points, spin-polarised) on 16 vCPUs, summing to 51 s.", "The learned potential PET-OMat, finite-difference Hessian to precondition DFT's relaxation, 2 runs (3 atoms): 8 to 13 s each on 4 vCPUs.", "VASP, PBEsol relaxation, 2 runs (3 atoms): 47 s (288 k-points, 4 steps) and 2.1 min (1,944 k-points, 3 steps) on 16 vCPUs (AMD EPYC).", "VASP, PBEsol single point with band energies (3 atoms, 864 k-points, bands at 153 k-points): 26 s on 16 vCPUs (AMD EPYC).", "Together these used 68 vCPU-minutes."]}}